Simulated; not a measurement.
{"formula": "SrSc2Se4", "space_group": "P2/m", "property": "effective masses", "method": {"name": "r²SCAN+rVV10 without spin–orbit coupling or phonons, as the bare bands' conductivity masses, averaged over each edge's carriers at 300 K", "program": "The DFT code and BoltzTraP2 26.3.1", "known_error": "In our tests against HSE06 with spin–orbit coupling, r²SCAN's mean masses were 8% off for the electrons of 12 semiconductors and 13% off for the holes of nine, which were mostly too light."}, "notes": ["A carrier's mass is the harmonic mean over directions.", "The distance to the next band is the least at one k-point, among the states within 0.1 eV of the edge."], "caution": "The crystal's structure or ground state is in some doubt; see the notes after the results.", "structure": {"cell": {"a": 6.653, "b": 3.971, "c": 7.437, "beta": 107.2}, "sites": [["Sr", "1a", 0, 0, 0], ["Sc", "1f", 0, 0.5, 0.5], ["Sc", "1g", 0.5, 0, 0.5], ["Se", "2m", 0.2393, 0, 0.7101], ["Se", "2n", 0.2679, 0.5, 0.2836]], "relaxed_in": "r²SCAN+rVV10", "starting_structure": "a calculated one, made by putting other elements into a structure from the Materials Project or the Crystallography Open Database and relaxing it with the learned potential PET-OMat"}, "values": {"electron_mass_mₑ": 0.53, "electron_masses_by_direction_mₑ": {"along b": 0.34, "along [101]": 0.41, "at 5° from [10−1]": 3.9}, "electron_density_of_states_mass_mₑ": 0.79, "effective_density_of_conduction_states_at_300_K_per_cm3": 1.8e+19, "conduction_bottom_at": "Γ", "distance_to_the_next_conduction_band_eV": 0.9, "hole_mass_mₑ": 0.49, "hole_masses_by_direction_mₑ": {"along a": 0.24, "along b": 0.63, "normal to the ab plane": 2.8}, "hole_density_of_states_mass_mₑ": 0.66, "effective_density_of_valence_states_at_300_K_per_cm3": 1.4e+19, "valence_top_at": "Γ", "distance_to_the_next_valence_band_eV": 0.1}, "ground_state": {"method": "r²SCAN+rVV10", "program": "dft", "energy_above_hull_meV_per_atom": 44, "magnetic_order": "none"}, "notes_on_the_results": {"notes": ["The remaining notes are on the crystal's structure and ground state.", "The crystal lies 44 meV per atom above another structure of this formula, one built by analogy with a form of SrLu₂Se₄, in space group Pnma.", "At its size, the gap in r²SCAN+rVV10 is typically 20 to 40% too narrow, by our tests, and can be under half the real one."]}, "run_times": {"this_property": ["r²SCAN+rVV10 single point with band energies (7 atoms, 50 k-points, bands at 84 k-points): 13 s on 4 vCPUs (AMD EPYC).", "r²SCAN+rVV10 single point with band energies, 4 runs (7 atoms, 50 k-points): from 9 s (bands at 320 k-points) to 12 s (bands at 255 k-points) on 16 vCPUs (AMD EPYC), summing to 41 s.", "BoltzTraP2, band interpolation and Boltzmann transport (7 atoms, 4 bands, 588 irreducible k-points): 5 s on 4 vCPUs (AMD EPYC).", "Together these used 12 vCPU-minutes."]}}